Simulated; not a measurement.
{"material": "Ta(110) on BaO(110) (rock salt structure)", "family": "metal films on oxides and halides", "design": {"metal": "Ta(110)", "substrate": "BaO(110)"}, "interface": "Ta(110) on BaO(110) (rock salt structure)", "metal_structure": "bcc", "model": "A clean film on a clean face, at 0 K. It is strained to a common cell with at least six of its atoms to a layer, and never to a smaller one or a multiple of that, even where the two lattices match, so it usually meets the face at many different sites. The work of adhesion is the work to part them, or twice the metal's surface energy if that is less. The contact angle follows from it by the Young–Dupré equation.", "method": "r²SCAN+rVV10 with PAW at 450 eV, in the DFT code. The learned potential PET-MAD searched for the face's reconstruction and the film's placing, and DFT relaxed the lowest that it found, with the ceramic's lower half held and the film's outer layers rigid. There is no dipole correction. Each material's crystal and surface energy, and an insulator's band edges, were calculated once beforehand, and aren't among this design's timed runs.", "check_against_measurements": {"summary": "The work of adhesion was compared with published wetting, mostly read at second hand (Harding 1970, Ogino 1973, Li 1992, Gladkikh 2015, and others). Nearly all is of liquid drops, whose works were divided by 0.78, the median ratio of the liquids' measured tensions to the calculated surface energies. On 46 pairs, changes were 0.73 J/m² off, against 0.84 for predicting none, but changes of substrate alone were no better than predicting none, and Fe, Co and Ni on silica came out about 1 J/m² too low. So the least change is supported only for a change of metal. A single contact angle, fitted to all pairs, does better, at 0.60. Pairs that reacted in the laboratory were left out, though some are allowed here, such as Ti on MgO. The angle was not scored, and the height and the barrier are unchecked. Three pairs that were found later, on Y₂O₃ and BaTiO₃, were missed by 0.4 to 0.6 J/m², and leave those figures nearly as they are. Only 16 of the listed crystals were compared, so the rest are unchecked, as are films of Sb, Bi and compounds.", "properties": {"work of adhesion": {"bar": "missed, with an error in a change of 0.73 J/m² where at most 0.45 was allowed, and 73% of signs right where 80% were needed", "least_change_taken_as_resolved": "0.8 J/m²"}}, "failed": {"a work of adhesion's change between two substrates": "an error in a change of 0.68 J/m², against a bar of 0.45 and 0.60 for predicting no change"}}, "warnings": ["A barrier below about 1 eV may be no barrier at all, since r²SCAN's Fermi level stops near its own conduction edge, which lies up to 0.8 eV below HSE06's."], "caution": "Some of these results are doubtful; see the notes after them.", "work_of_adhesion_J_per_m2": 1.9, "work_to_part_J_per_m2": 1.9, "work_to_part_before_sides_relax_J_per_m2": 3.25, "work_to_part_by_PET_MAD_J_per_m2": 1.57, "contact_angle_degrees": 110, "metal_surface_energy_J_per_m2": 2.86, "ceramic_surface_energy_mean_of_both_faces_J_per_m2": 1.03, "first_layer_above_highest_ceramic_atom_angstrom": 1.84, "first_layer_to_nearest_ceramic_atom": {"Ta–Ba": {"least_angstrom": 2.88, "mean_angstrom": 3.37}, "Ta–O": {"least_angstrom": 1.94, "mean_angstrom": 2.98}}, "area_angstrom2": 86.1, "film_principal_strains": [0.0097, 0.0097], "angle_as_laid_between_film_shortest_in_plane_bond_and_face_shortest_repeat_degrees": 10.0, "k_mesh": [5, 2, 1], "electron_barrier_with_HSE06_edges_eV": -0.06, "ceramic_HSE06_gap_on_its_mesh_eV": 3.27, "barrier_range_over_the_middle_atoms_eV": 0.99, "barrier_definition": "The bulk's HSE06 conduction edge, lined up on the electrostatic potential at the slab's middle atoms, less the slab's r²SCAN+rVV10 Fermi level. The range is the span of those atoms' line-ups. That span is between single sites of a thin, relaxed slab, and isn't the mean's error. In 101 test designs the innermost atoms alone moved the mean by at most about 0.25 eV.", "bulk_HSE06_and_r2SCAN_edges_seconds_on_16_CPUs": 16, "structure_relaxed_by_PET_MAD": {"cell_angstrom": [[0.0, 5.518, 0.0], [-15.607, 0.0, 0.0], [0.0, 0.0, 28.213]], "elements": ["Ba", "Ba", "Ba", "Ba", "O", "O", "O", "O", "Ba", "Ba", "Ba", "Ba", "O", "O", "O", "O", "Ba", "Ba", "Ba", "Ba", "O", "O", "O", "O", "Ba", "Ba", "Ba", "Ba", "O", "O", "O", "O", "Ba", "Ba", "Ba", "Ba", "O", "O", "O", "O", "Ta", "Ta", "Ta", "Ta", "Ta", "Ta", "Ta", "Ta", "Ta", "Ta", "Ta", "Ta", "Ta", "Ta", "Ta", "Ta", "Ta", "Ta", "Ta", "Ta", "Ta", "Ta", "Ta", "Ta", "Ta", "Ta", "Ta", "Ta", "Ta", "Ta", "Ta", "Ta", "Ta", "Ta", "Ta", "Ta", "Ta", "Ta", "Ta", "Ta", "Ta", "Ta", "Ta", "Ta"], "positions_angstrom": [[-9.756, 2.82, 5.5], [-5.854, 2.82, 5.5], [-1.952, 2.82, 5.5], [-13.657, 2.82, 5.5], [-9.756, 5.201, 5.7], [-5.854, 5.201, 5.7], [-1.952, 5.201, 5.7], [-13.657, 5.201, 5.7], [-11.706, 0.008, 7.325], [-7.805, 0.008, 7.325], [-3.903, 0.008, 7.325], [-0.001, 0.008, 7.325], [-11.707, 2.745, 7.235], [-7.805, 2.745, 7.235], [-3.903, 2.745, 7.235], [-0.002, 2.745, 7.235], [-9.754, 2.759, 9.32], [-5.852, 2.759, 9.32], [-1.951, 2.759, 9.32], [-13.656, 2.759, 9.32], [-9.754, 0.0, 9.32], [-5.852, 0.0, 9.32], [-1.951, 0.0, 9.32], [-13.656, 0.0, 9.32], [-11.717, -0.157, 11.257], [-7.767, 0.012, 11.185], [-3.902, 0.18, 11.273], [-0.011, 0.008, 11.161], [-11.649, 2.636, 11.243], [-7.836, 2.766, 11.225], [-3.924, 2.908, 11.182], [-0.0, 2.714, 11.159], [-9.721, 2.607, 13.151], [-5.847, 2.932, 13.014], [-1.923, 3.222, 12.953], [-13.678, 2.326, 12.967], [-9.598, 5.331, 13.876], [-5.674, 5.726, 13.318], [-2.207, 6.12, 13.303], [-13.811, 4.968, 13.243], [-18.043, 6.242, 15.23], [-16.528, 3.971, 15.928], [-15.289, 7.038, 15.908], [-20.977, 5.785, 15.24], [-19.423, 3.334, 15.878], [-23.847, 5.507, 15.504], [-22.342, 2.958, 15.91], [-26.543, 5.124, 15.524], [-25.163, 8.058, 16.063], [-29.379, 4.813, 15.201], [-28.024, 7.663, 15.894], [-17.394, 7.956, 18.012], [-15.948, 5.515, 18.044], [-14.509, 3.065, 18.019], [-20.241, 7.439, 18.001], [-18.759, 4.957, 17.991], [-23.067, 6.978, 18.034], [-21.568, 4.467, 18.012], [-25.923, 6.508, 18.048], [-24.407, 4.05, 18.056], [-28.744, 6.056, 18.008], [-27.268, 3.562, 18.044], [-18.076, 6.51, 20.383], [-16.657, 4.002, 20.383], [-15.239, 7.012, 20.383], [-20.914, 6.009, 20.383], [-19.495, 3.501, 20.383], [-23.751, 5.507, 20.383], [-22.332, 2.999, 20.383], [-26.589, 5.005, 20.383], [-25.17, 8.015, 20.383], [-29.426, 4.504, 20.383], [-28.008, 7.514, 20.383], [-17.367, 8.015, 22.713], [-15.948, 5.507, 22.713], [-14.529, 2.999, 22.713], [-20.204, 7.513, 22.713], [-18.786, 5.005, 22.713], [-23.042, 7.012, 22.713], [-21.623, 4.504, 22.713], [-25.879, 6.51, 22.713], [-24.461, 4.002, 22.713], [-28.717, 6.009, 22.713], [-27.298, 3.5, 22.713]]}, "structure_relaxed_by_DFT": {"cell_angstrom": [[0.0, 5.518, 0.0], [-15.607, 0.0, 0.0], [0.0, 0.0, 28.213]], "elements": ["Ba", "Ba", "Ba", "Ba", "O", "O", "O", "O", "Ba", "Ba", "Ba", "Ba", "O", "O", "O", "O", "Ba", "Ba", "Ba", "Ba", "O", "O", "O", "O", "Ba", "Ba", "Ba", "Ba", "O", "O", "O", "O", "Ba", "Ba", "Ba", "Ba", "O", "O", "O", "O", "Ta", "Ta", "Ta", "Ta", "Ta", "Ta", "Ta", "Ta", "Ta", "Ta", "Ta", "Ta", "Ta", "Ta", "Ta", "Ta", "Ta", "Ta", "Ta", "Ta", "Ta", "Ta", "Ta", "Ta", "Ta", "Ta", "Ta", "Ta", "Ta", "Ta", "Ta", "Ta", "Ta", "Ta", "Ta", "Ta", "Ta", "Ta", "Ta", "Ta", "Ta", "Ta", "Ta", "Ta"], "positions_angstrom": [[-9.756, 2.82, 5.5], [-5.854, 2.82, 5.5], [-1.952, 2.82, 5.5], [-13.657, 2.82, 5.5], [-9.756, 5.201, 5.7], [-5.854, 5.201, 5.7], [-1.952, 5.201, 5.7], [-13.657, 5.201, 5.7], [-11.706, 0.008, 7.325], [-7.805, 0.008, 7.325], [-3.903, 0.008, 7.325], [-0.001, 0.008, 7.325], [-11.707, 2.745, 7.235], [-7.805, 2.745, 7.235], [-3.903, 2.745, 7.235], [-0.002, 2.745, 7.235], [-9.754, 2.759, 9.32], [-5.852, 2.759, 9.32], [-1.951, 2.759, 9.32], [-13.656, 2.759, 9.32], [-9.754, 0.0, 9.32], [-5.852, 0.0, 9.32], [-1.951, 0.0, 9.32], [-13.656, 0.0, 9.32], [-11.68, -0.132, 11.319], [-7.789, -0.004, 11.27], [-3.915, 0.141, 11.224], [-0.01, 0.003, 11.203], [-11.628, 2.731, 11.181], [-7.826, 2.76, 11.179], [-3.916, 2.861, 11.129], [-0.007, 2.724, 11.111], [-9.712, 2.623, 13.123], [-5.802, 2.901, 12.979], [-1.942, 3.208, 12.896], [-13.667, 2.342, 12.868], [-9.503, 5.338, 13.765], [-5.664, 5.703, 13.295], [-2.187, 6.093, 13.266], [-13.79, 4.973, 13.18], [-18.049, 6.21, 15.189], [-16.517, 3.957, 15.873], [-15.261, 7.019, 15.817], [-20.965, 5.76, 15.227], [-19.393, 3.296, 15.814], [-23.841, 5.455, 15.446], [-22.312, 2.903, 15.845], [-26.54, 5.175, 15.507], [-25.177, 8.056, 15.997], [-29.332, 4.832, 15.134], [-28.062, 7.68, 15.808], [-17.409, 7.957, 17.952], [-15.957, 5.514, 17.975], [-14.523, 3.048, 17.951], [-20.228, 7.452, 17.933], [-18.799, 4.96, 17.918], [-23.06, 6.963, 17.941], [-21.592, 4.469, 17.928], [-25.916, 6.489, 17.963], [-24.427, 4.045, 17.965], [-28.73, 6.03, 17.917], [-27.287, 3.554, 17.942], [-18.086, 6.504, 20.239], [-16.668, 3.996, 20.239], [-15.249, 7.006, 20.239], [-20.924, 6.003, 20.239], [-19.505, 3.495, 20.239], [-23.762, 5.501, 20.239], [-22.343, 2.993, 20.239], [-26.599, 5.0, 20.239], [-25.18, 8.009, 20.239], [-29.437, 4.498, 20.239], [-28.018, 7.508, 20.239], [-17.377, 8.009, 22.569], [-15.958, 5.501, 22.569], [-14.539, 2.993, 22.569], [-20.214, 7.508, 22.569], [-18.796, 5.0, 22.569], [-23.052, 7.006, 22.569], [-21.633, 4.498, 22.569], [-25.89, 6.504, 22.569], [-24.471, 3.996, 22.569], [-28.727, 6.003, 22.569], [-27.308, 3.495, 22.569]]}, "notes_on_the_results": {"known_limit": "The size of a negative barrier is unsure. Such a value says only that this method finds no barrier, with r²SCAN+rVV10's Fermi level above even HSE06's bulk conduction edge. Electrons can then enter the ceramic and bend its bands over 1 to 3 nm, so the value depends on the depth at which it's read, which here is the middle of a thin slab. On TiO₂ and titanates, and less so on NaTaO₃ and WO₃, a negative value may come more from the line-up than from bending, as it depends on which atoms place the edge. Which atoms place the edge correctly wasn't established.", "warnings": ["The ceramic's highest atom, from which the height is taken, is one O that stands 0.63 Å higher than the top of the bare face. It needn't have risen alone."]}, "run_times": ["search of a film's placings with PET-MAD (84 atoms): 62 s on 16 vCPUs (AMD EPYC).", "r²SCAN+rVV10 relaxation of a slab, 5 runs (40 to 84 atoms): 22 to 448 s each on 16 vCPUs (AMD EPYC).", "r²SCAN+rVV10 levels of a slab (84 atoms): 60 s on 16 vCPUs (AMD EPYC)."]}